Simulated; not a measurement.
{"defect": "a vacancy of O", "place": "0.9 Å into the amorphous SiO₂ from interface 2, strained Si₀.₇₅Ge₀.₂₅(110) under SiO₂", "stack": "SiO₂ on strained Si₀.₇₅Ge₀.₂₅(110)", "series": ["the O vacancy in a stack of SiO₂ on strained Si₀.₇₅Ge₀.₂₅(110), by its depth at interface 2, strained Si₀.₇₅Ge₀.₂₅(110) under SiO₂"], "model": "The clean cell has 231 atoms and is 10.9 × 11.5 Å in the plane. It repeats 19 Å of Si₀.₇₅Ge₀.₂₅ and 12 Å of amorphous SiO₂, with no vacuum. In the plane the Si₀.₇₅Ge₀.₂₅ has r²SCAN's lattice constant of Si (a = 5.444 Å). The alloy has its share of Ge in each plane, at random, but its atoms that bond to the film's anions are all Si, and so are those that bear H. Its band edges are those of a 16-atom cell, which in r²SCAN lay within 0.06 eV (about 10% of the gap) of the mean of six random 64-atom ones. The film is one small, fully bonded network of about 2.3 g/cm³, which stands in for the glass. The channel's atoms with one, two and three bonds to O number 10, 1 and 0 at interface 1, and 10, 0 and 0 at interface 2. The cell has the bonds of a model of SiO₂ on Si(110). That is one of 48 networks that were annealed by switching bonds under a model of springs, with six H atoms on chosen sorts of site. The learned potential PET-MAD relaxed the lowest, and r²SCAN chose among eight for a low energy, a clean gap, a small field in the channel and a usual density. The cell was aged until 47 anneals and pushes with PET-MAD proposed nothing that r²SCAN put 0.01 eV lower. r²SCAN then relaxed its atoms and its period. A real interface has many local structures, and this is only one.", "method": "Plane-wave PAW DFT in our DFT code, with waves that fade out about a cutoff of 510 eV and end at 561, the one k-point (¼, ¼, ¼) and 0.01 eV of Gaussian smearing. The meta-GGA r²SCAN and the screened hybrid HSE06 each relaxed all the atoms, at a fixed lattice. The learned potential PET-MAD, which knows no charge, relaxed 46 starts near this site and proposed 12 forms. Rough neutral single points, and then the relaxed states' orbitals, suggested which charges could be stable with the Fermi level between about -1.6 and 2.5 eV on HSE06's scale below. No charge past ±4 was tried, nor past ±2 in a cell that differs from the clean one only by an O atom or an added H. r²SCAN relaxed the likeliest forms, and some that were built by rule, with the charge +2, +1, 0, −1 or −2. In each charge that it held, it also relaxed any new form among the lowest two that another learned potential found from those forms and 32 or more distortions. That search had two rounds, whose starts and forms are counted together, repeats included. The second had more and other distortions, and handed up to twice as many forms to r²SCAN. HSE06 relaxed the lowest of them and further starts, with the charge 0. Each charge's lowest state was then solved again, in every functional, with a free spin and a search for lower electronic states. A charge counts only if it stays at the defect. Its periodic images are removed by this study's own solution of Komsa and Pasquarello's model, with a Gaussian charge and a fitted dipole between layers of calculated permittivity, lined up at the far atoms. As a check, HSE06 relaxed each state again in a cell of twice the area, without that search. A layer's band edges are calculated apart, in the same functional on a k-mesh, and lined up by the potential at its inner atoms. They are the bulk material's, and lack a thin layer's confinement, though a monolayer's are those of the lone sheet. A crystal's have r²SCAN's shift from spin–orbit coupling, which nothing else has, and a glass's lie in the tails of its bands. No energy has vibrations or temperature.", "known_errors": "Against 10 measured levels of dangling bonds at Si and SiC under SiO₂, HSE06 was 0.58 eV off on average (28% of the gap). That failed our check, as it did no better between like cases than predicting no change. On Si its +1/0 levels were on average 0.31 eV too low (28%), and its 0/−1 levels 0.13 eV too high (12%). On SiC those of a C adatom over a second-layer C, which may not be the measured centre, were 2.01 eV too high (62%). Against 46 measured levels of main-group defects in bulk crystals, placed in the middle of such stacks' channels, HSE06 gave a value for 43, and was 0.13 eV off on average (7% of the gap). That missed our marks, but beat predicting no change between like cases. Against 24 measured levels of transition metals placed likewise, HSE06 was 0.18 eV off on average (13% of the gap). That passed our check. Against 9 measured levels in insulators, which are less surely assigned, HSE06 gave a value for 7, and was 0.54 eV off on average (8% of the insulator's calculated gap), mostly too low. That missed our marks, but beat predicting no change between like cases. Against 36 measured valence offsets at insulators, HSE06 was 0.73 eV off on average (36% of their size), mostly too low. That missed our marks, but beat predicting no change between like cases. HSE06's isotropic hyperfine couplings were a median of 22% from 9 measured ones. That missed our marks, but beat predicting no change between like cases. A 4×4 k-mesh moved r²SCAN's formation energies of seven defects by up to 0.03 eV (about 1%) in a stack on Si that is 12 Å wide, and a Si vacancy's by 0.18 eV (about 5%) in one of 11 Å. The search for forms had one round unless the method says two, and it can miss a lower one, above all in a glass. After one round, a harder search put some charge over 0.1 eV lower in r²SCAN in 18 of 70 random defects, by 0.55 eV on average (19% of those formation energies) and up to 1.3. After two, a third round did so in 8 of 50 others, by 0.47 eV on average (23% of those formation energies) and up to 1.0. A state with fewer than two unpaired electrons had our DFT code's light search for lower electronic states, and its standard one lowered none of 180 such states. In 139 defects, VASP's r²SCAN levels on the same structures differed by 0.02 eV on average (0.8% of the first layer's HSE06 gap).", "notes": ["Other charges were tried only in r²SCAN, which gave none that HSE06 took up. This cell can't show a shallow level.", "The defect may have further levels in its own layer's wider gap, since a charge whose orbital lies in the bands of Si₀.₇₅Ge₀.₂₅ can't be kept on it here."], "conventions": "Edges, levels and orbitals count from each functional's own valence edge of Si₀.₇₅Ge₀.₂₅, where that layer comes nearest to the defect. A formation energy has the Fermi level there, and exchanges atoms with O₂ molecules. Atoms keep their numbers in the clean stack. The near atoms' places count from the defect's centre, with z across the layers. Each is at its periodic image nearest that, so a bond may cross the cell's edge. An IAO charge is an atom's charge in our DFT code's intrinsic atomic orbitals.", "the_site_in_the_clean_stack_in_HSE06": {"atoms": [{"atom": "O221", "bonds_angstrom": ["Si 1.616", "Si 1.663"], "bond_angles_degrees": [140.1], "iao_charge": -0.89}], "distances_between_its_neighbours_angstrom": [3.08]}, "band_edges_eV": {"HSE06": {"Si₀.₇₅Ge₀.₂₅": {"valence": 0.0, "conduction": 0.9}, "amorphous SiO₂": {"valence": -3.87, "conduction": 3.6}}, "HISS": {"Si₀.₇₅Ge₀.₂₅": {"valence": 0.0, "conduction": 1.16}, "amorphous SiO₂": {"valence": -4.39, "conduction": 4.16}}, "TASK": {"Si₀.₇₅Ge₀.₂₅": {"valence": 0.0, "conduction": 0.82}, "amorphous SiO₂": {"valence": -3.63, "conduction": 4.87}}, "r²SCAN": {"Si₀.₇₅Ge₀.₂₅": {"valence": 0.0, "conduction": 0.55}, "amorphous SiO₂": {"valence": -3.26, "conduction": 3.1}}, "G₀W₀ from HSE06, in the bulk crystal, on HSE06's scale, with no like correction to the defect's levels": {"known_error": "G₀W₀'s edges aren't shown to be better than the hybrids'. It has no vertex terms or vibrations, its gap of Si is 1.41 eV, or 26% over the 1.12 measured at room temperature, and a start from r²SCAN made seven crystals' gaps 6 to 15% narrower.", "Si₀.₇₅Ge₀.₂₅": {"valence": -0.55, "conduction": 0.61}}}, "lowest held charges as the Fermi level rises through the gap of Si₀.₇₅Ge₀.₂₅": {"HSE06": ["0"], "HISS": ["0"], "TASK": ["0"], "r²SCAN": ["0"]}, "charge_states": [{"charge": "0", "formation_energy_eV": {"HSE06": 5.1, "HISS": 5.53, "r²SCAN": 5.22}, "in_HSE06": {"net_spin_moment_mu_B": 0, "atoms": [{"atom": "Si148", "bonds_angstrom": {"O181": 1.616, "O195": 1.627, "O213": 1.636, "Si1": 2.54}, "bond_angles_degrees": [97.0, 102.4, 106.3, 108.9, 111.9, 129.1], "iao_charge": 1.48, "iao_charge_in_the_clean_stack": 1.83}, {"atom": "Si1", "bonds_angstrom": {"Si3": 2.375, "Si7": 2.403, "Si23": 2.492, "Si148": 2.54}, "bond_angles_degrees": [101.0, 101.3, 101.8, 103.9, 110.4, 134.7], "iao_charge": -0.13, "iao_charge_in_the_clean_stack": 0.53}], "distances_across_the_defect_angstrom": {"Si148–Si1": 2.54}, "new_bonds_angstrom": {"Si1–Si148": 2.54}, "largest_move_of_a_host_atom_angstrom": {"within 5 Å": 0.35, "beyond": 0.2}, "included_correction_for_periodic_images_eV": 0.0, "near_atoms_angstrom": {"Si1": [0.75, 0.01, 1.16], "Si148": [0.31, -0.36, -1.31], "O181": [0.32, 1.03, -2.14], "O213": [-0.9, -1.19, -2.03], "O195": [1.68, -1.17, -1.64], "Si7": [2.13, 1.95, 1.49], "Si23": [-0.67, 0.07, 3.21], "Si3": [2.21, -1.81, 1.64], "O216": [0.1, -3.5, 0.06], "O231": [-3.11, -1.92, -0.01], "O184": [-0.1, 3.68, 0.15], "O198": [-3.13, 2.1, -0.06], "O174": [3.21, 2.11, 0.24], "Si134": [0.3, 2.16, -3.29], "O173": [3.46, -1.83, 0.55], "Si149": [-1.89, -1.4, -3.31], "Si151": [2.11, -2.54, -2.41]}}, "change of HSE06's formation energy in a cell of twice the area, eV": 0.0}], "to_add_to_HSE06's_formation_energies_eV": {"with O from amorphous SiO₂ that is in equilibrium with the element Si": -4.29}, "charges_tried_and_not_held": {"r²SCAN": {"+2": "a hole lay in the stack's own filled states, wholly or in part", "−1": "an electron lay in the stack's own empty states, wholly or in part", "−2": "an electron lay in the stack's own empty states, wholly or in part"}}, "agreement_of_the_functionals": {"formation_energies_of_one_sign": "1 of 1"}, "run_times": ["r²SCAN relaxation in our DFT code, 15 runs (230 to 231 atoms): 51 to 466 s each on 16 vCPUs (AMD EPYC, Intel Xeon).", "search of the defect's forms with the learned potential PET-MAD, 2 runs (230 atoms): 361 to 434 s each on 16 vCPUs (AMD EPYC).", "r²SCAN single point with a search for lower states in our DFT code, 4 runs (230 to 231 atoms): 103 to 418 s each on 16 vCPUs (AMD EPYC).", "r²SCAN rough single points on the proposed forms in our DFT code, 2 runs (230 atoms): 37 to 139 s each on 16 vCPUs (AMD EPYC, Intel Xeon).", "relaxations with a learned potential, and not DFT, 4 runs (230 atoms): 6 to 11 s each on one shared H100.", "HSE06 relaxation in our DFT code, 2 runs (230 to 231 atoms): 279 s each on 16 vCPUs (AMD EPYC, Intel Xeon).", "HSE06 single point with a search for lower states in our DFT code, 2 runs (230 to 231 atoms): 31 to 36 s each on one H200.", "HISS single point with a search for lower states in our DFT code, 2 runs (230 to 231 atoms): 48 to 54 s each on one H200.", "TASK single point with a search for lower states in our DFT code, 2 runs (230 to 231 atoms): 116 to 124 s each on 16 vCPUs (AMD EPYC).", "HSE06 relaxation in our DFT code, 2 runs (461 to 462 atoms): 32 to 39 s each on one H200."]}